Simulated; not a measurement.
{"formula": "Ca2ZrSnO6", "space_group": "R3", "property": "surface energy and band edges", "of": {"face": "(1 0 -1 4)", "terminations": ["2 O, with 2 Ca at 0.80 Å beneath it as cut", "2 O, with 2 O at 1.11 Å and ZrSn at 1.26 Å beneath it as cut"]}, "method": {"name": "r²SCAN on a slab", "program": "dft"}, "notes": ["The slab's two sides differ, so its energy and stress are their means, and any pair of numbers is in the order of the terminations.", "The slab is bare and stoichiometric. A learned potential (PET-OMat) chose its cut.", "The values leave out spin–orbit coupling.", "The remaining notes are on the crystal's structure and ground state.", "The gap in r²SCAN is typically 20 to 30% too narrow, by our tests."], "caution": "Some of these results are doubtful; see the notes after them.", "values": {"mean_surface_energy_J_per_m2": null, "ionisation_energy_eV": null, "electron_affinity_eV": null}, "structure": {"cell": {"a": 5.631, "c": 14.148}, "sites": [["Ca", "3a", 0, 0, 0], ["Ca", "3a", 0, 0, 0.4991], ["Zr", "3a", 0, 0, 0.2274], ["Sn", "3a", 0, 0, 0.7259], ["O", "9b", 0.0771, 0.344, 0.799], ["O", "9b", 0.0805, 0.732, 0.3002]], "relaxed_in": "r²SCAN", "starting_structure": "a calculated one from the Alexandria database", "slab": {"atoms": 60, "thickness_A": 17.2, "surface_cell": {"a": 5.63, "b": 8.03, "gamma": 90.0}}}, "ground_state": {"method": "r²SCAN", "program": "dft", "energy_above_hull_meV_per_atom": 21, "magnetic_order": "none"}, "notes_on_the_results": {"notes": ["As cut, the slab has an electric field inside, from a polar cut or from charge that passes between its sides, and it wasn't relaxed. Another termination of this face needn't have one. Such a field tilts a slab's levels, and makes its energy depend on its thickness. So its figures are unreliable, and none is given as a value.", "The cut breaks 8.8 Ca–O (2.50 to 2.51 Å), 4.4 Sn–O (2.04 to 2.10 Å) and 4.4 Zr–O (2.06 to 2.14 Å) bonds per nm², for the two new faces together.", "The remaining notes are on the crystal's structure and ground state.", "The crystal lies 21 meV per atom above another structure of this formula, one from our own calculations in space group P2_1/c."], "on_the_method": {"known_error": "None applies, since it gives no value."}}, "run_times": {"this_property": ["The learned potential PET-OMat, first guess at the structure, which DFT may not use (10 atoms): 7 s on 4 vCPUs (AMD EPYC).", "The learned potential PET-OMat, screening and relaxations of candidate slabs, 5 runs (at most 128 atoms): from 80 s (1 face) to 6.0 min (13 faces) on 16 vCPUs, summing to 13 min.", "r²SCAN single point, 26 runs: from 19 s (40 atoms, 6 k-points, cell with vacuum) to 15 min (100 atoms, 60 k-points, cell with vacuum) on 16 vCPUs, summing to 77 min.", "r²SCAN single point, 6 runs: from 12 s (10 atoms, 96 k-points) to 26 s (20 atoms, 54 k-points) on 4 vCPUs (Intel Xeon), summing to 95 s.", "r²SCAN relaxation in a fixed cell, 5 runs (cell with vacuum): from 32 s (40 atoms, 6 k-points, 7 steps) to 14 min (100 atoms, 28 k-points, 9 steps) on 16 vCPUs, summing to 20 min.", "HSE06 single point with band energies (10 atoms, 50 k-points, bands at 4 k-points): 15 s on 16 vCPUs (AMD EPYC).", "r²SCAN single point with band energies, 2 runs (10 atoms, bands at 1 k-point): 6 s (50 k-points) and 6 s (4×4×4 k-mesh) on 4 vCPUs (Intel Xeon).", "r²SCAN single point with band energies (60 atoms, 12 k-points, bands at 29 k-points, cell with vacuum): 1.9 min on 16 vCPUs (Intel Xeon).", "HSE06 single point, 2 runs (cell with vacuum): 89 s (40 atoms, 6 k-points) and 5.5 min (60 atoms, 12 k-points) on 16 vCPUs (Intel Xeon).", "Together these used 32 vCPU-hours.", "These runs were for 7 cuts of its faces together."]}}